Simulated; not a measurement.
{"formula": "C4H16Mn2N2O14P2", "space_group": "P2_1/c", "property": "Bader charges", "method": {"name": "r²SCAN+U+rVV10 (U = 1.7 eV on Mn), with Bader's analysis of the density", "program": "our DFT code", "known_error": "In our tests on over 100 crystals, our DFT code's and VASP's mean charges of an element differed by 0.01 e in the median, and by about 0.3 e at most, in perchlorates, where our DFT code's match a calculation with all the electrons."}, "notes": ["Sites are numbered by element in the order of the structure's list, and are given only where an element's atoms differ by 0.05 e or more.", "A Bader charge is not an oxidation state: in a salt it's usually smaller, and in an alloy it also counts how the atoms share the space.", "Our own script averages the atoms' charges, and gives any maximum of the density on a bond between two like atoms of a non-metal or metalloid to those atoms.", "The remaining notes are on the crystal's structure and ground state.", "In our tests on oxides of divalent Mn or Ni, the gap in r²SCAN with a U was mostly too narrow, by up to 1.8 eV.", "r²SCAN+U+rVV10 can choose the wrong magnetic order, or give one to a crystal that really has none."], "structure": {"cell": {"a": 5.314, "b": 8.83, "c": 15.43, "beta": 102.1}, "sites": [["N", "4e", 0.0532, 0.073, 0.1166], ["H", "4e", -0.0007, 0.1839, 0.1022], ["H", "4e", 0.0898, 0.516, 0.3585], ["H", "4e", 0.1638, 0.6217, 0.5573], ["H", "4e", 0.208, 0.079, 0.1705], ["H", "4e", 0.281, 0.0525, 0.0221], ["H", "4e", 0.3392, 0.656, 0.8777], ["H", "4e", 0.4307, 0.1816, 0.4493], ["H", "4e", 0.3661, 0.7325, 0.7922], ["Mn", "4e", 0.2987, 0.5027, 0.1823], ["C", "4e", 0.0948, 0.5566, 0.9865], ["C", "4e", 0.1151, 0.5043, 0.5386], ["P", "4e", 0.1893, 0.2345, 0.3212], ["O", "4e", 0.0398, 0.608, 0.9087], ["O", "4e", 0.098, 0.7032, 0.2068], ["O", "4e", 0.2549, 0.1019, 0.8009], ["O", "4e", 0.2899, 0.5894, 0.0439], ["O", "4e", 0.254, 0.2191, 0.4272], ["O", "4e", 0.3502, 0.1199, 0.2827], ["O", "4e", 0.4712, 0.6965, 0.8484]], "relaxed_in": "r²SCAN+U+rVV10 (U = 1.7 eV on Mn)", "starting_structure": "a measured one from the Crystallography Open Database"}, "values": {"mean_charges_e": {"N": -1.18, "H": 0.45, "Mn": 1.6, "C": 1.04, "P": 3.86, "O": -1.42}, "charges_of_unlike_sites_e": {"H1": 0.49, "H2": 0.52, "H3": 0.08, "H4": 0.52, "H5": 0.08, "H6": 0.62, "H7": 0.65, "H8": 0.64, "C1": 1.77, "C2": 0.31, "O1": -1.29, "O2": -1.56, "O3": -1.55, "O4": -1.29, "O5": -1.45, "O6": -1.56, "O7": -1.26}, "mean_basin_volumes_Å3": {"N": 12.8, "H": 3.2, "Mn": 10.2, "C": 6.2, "P": 2.8, "O": 16.1}}, "ground_state": {"method": "r²SCAN+U+rVV10", "program": "our DFT code", "energy_above_hull_meV_per_atom": 56, "magnetic_order": "antiferromagnetic"}, "run_times": {"this_property": ["Our DFT code, r²SCAN+U+rVV10 single point with Bader charges (160 atoms, 36 k-points, spin-polarised): 4.9 min on 32 vCPUs (AMD EPYC)."]}}